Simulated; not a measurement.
{"formula": "LaMg4Ga2", "space_group": "Cmmm", "property": "electric field gradients and quadrupole couplings", "method": {"name": "r²SCAN", "program": "dft", "known_error": "In our tests on 74 crystals, 83 quadrupole couplings of various elements lay typically 10% from the measured ones, and within 25% four times in five, though small ones can be far off."}, "notes": ["The gradients are for atoms at rest. Vzz is the tensor's principal value of largest size. A coupling is the size of eQVzz/h, for the isotope's tabulated quadrupole moment Q (Stone, IAEA, INDC(NDS)-0833, 2021). A site's number counts its element's sites in the structure's order."], "caution": "Some of these results are doubtful; see the notes after them.", "values": {"sites": {"La": {"Vzz_1e21_V_per_m2": 6.22, "asymmetry": 0.06, "isotope": "139La", "quadrupole_coupling_size_MHz": 31.0, "highest_NQR_line_MHz": 6.63}, "Mg1": {"Vzz_1e21_V_per_m2": 0.6, "asymmetry": 0.11, "isotope": "25Mg", "quadrupole_coupling_size_MHz": 2.91, "highest_NQR_line_MHz": 0.871}, "Mg2": {"Vzz_1e21_V_per_m2": 0.58, "asymmetry": 0.66, "isotope": "25Mg", "quadrupole_coupling_size_MHz": 2.8, "highest_NQR_line_MHz": 0.785}, "Ga": {"Vzz_1e21_V_per_m2": 2.55, "asymmetry": 0.28, "Vzz_axis": "along b (towards a neighbouring Ga)", "isotope": "69Ga", "quadrupole_coupling_size_MHz": 10.5, "highest_NQR_line_MHz": 5.34}}}, "structure": {"cell": {"a": 4.457, "b": 16.194, "c": 4.434}, "sites": [["La", "2a", 0, 0, 0], ["Mg", "4i", 0, 0.3205, 0], ["Mg", "4j", 0, 0.1773, 0.5], ["Ga", "4j", 0, 0.4236, 0.5]], "relaxed_in": "r²SCAN", "starting_structure": "a calculated one from the Alexandria database"}, "ground_state": {"method": "r²SCAN", "program": "dft", "energy_above_hull_meV_per_atom": 6, "magnetic_order": "none"}, "notes_on_the_results": {"notes": ["By Löwdin's projections, Ga's p orbital along the axis of Vzz holds 0.99 electrons, and the two across it 1.06 each on average. These counts move charge from anions to cations, so they compare only between sites with like neighbours, and to about 0.03 electron. In our tests an imbalance of under 0.2 electron followed the gradient poorly.", "At La, Mg1 and Mg2, a coarser mesh of k-points may change the gradient by up to a quarter, or by 0.04 × 10²¹ V/m² where it is small."]}, "run_times": {"this_property": ["r²SCAN single point with electric field gradients, 2 runs (7 atoms): 12 s (1,188 k-points) and 19 s (2,688 k-points) on 16 vCPUs (AMD EPYC).", "r²SCAN single point (7 atoms, 512 k-points): 21 s on 4 vCPUs (AMD EPYC).", "Together these used 9.7 vCPU-minutes."]}}